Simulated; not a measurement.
{"formula": "LiMg2RuH7", "space_group": "P6_3/mmc", "property": "point defect", "of": {"defect": "interstitial H"}, "method": {"name": "HSE06 supercell at one k-point, with the atoms held where r²SCAN left them after a search in PBEsol, and corrected for its size", "program": "VASP 6.6.1, with our DFT code for the band gap and the permittivities, and pydefect 0.10.1 for the correction", "known_error": "Hydrogen's levels were 0.09 eV from measured ones on average in eight semiconductors, though in wide gaps it came out deep where a shallow state is also seen."}, "notes": ["Charges from +1 to −1 were calculated, in a supercell of 88 atoms whose images lie 9.4 Å apart. There, at one mean-value k-point, away from Γ, VASP relaxed 13 defect structures with PBEsol, and then, with r²SCAN, the best at each charge that the defect held. A relaxation stops, often at its first step in the second functional, once it is predicted to gain under 4 meV more in the first or 8 meV in the second, and that gain is counted. One that runs out of steps may have up to 50 meV left. The size correction (after Kumagai and Oba) uses a static permittivity of 6 to 22 by axis.", "Only its likeliest places were calculated, so a lower one may have been missed. Only the nearest neighbours are listed, so longer bonds may be left out.", "In such a compound of Ru, HSE06's gap may be too wide as well as too narrow, and the levels' depths err with it.", "The remaining notes are on the crystal's structure and ground state.", "The gap in r²SCAN is typically 20 to 30% too narrow, by our tests."], "values": {"host_band_gap_eV": 4.54, "stable_charges": [1, -1], "transition_levels": [{"charges": "+1/-1", "above_valence_band_eV": 3.04, "below_conduction_band_eV": 1.5}]}, "structure": {"cell": {"a": 4.676, "c": 10.605}, "sites": [["Li", "2b", 0, 0, 0.25], ["Mg", "4f", "1/3", "2/3", 0.0755], ["Ru", "2a", 0, 0, 0], ["H", "2c", "1/3", "2/3", 0.25], ["H", "12k", 0.1658, 0.3316, 0.5951]], "relaxed_in": "r²SCAN", "starting_structure": "a measured one, of the deuterated compound, from the Crystallography Open Database"}, "ground_state": {"method": "r²SCAN", "program": "our DFT code", "energy_above_hull_meV_per_atom": 0, "magnetic_order": "none"}, "notes_on_the_results": {"notes": ["VASP then ran HSE06 on three of the defect's structures and on the perfect cell, with the atoms held. Those are the states that were stable in r²SCAN or might become so, and the hybrid hasn't tested any other charge. The valence-band top is the perfect cell's highest level, moved by r²SCAN's step from its k-point to the true top, and the gap of 4.5 eV is HSE06's by our DFT code.", "As the Fermi level rises through the gap, the defect's charge goes from +1 to −1. (+1/−1) lies 3.04 eV above the valence-band top and 1.50 eV below the conduction-band bottom. It takes more than one electron at once (negative U), and there the charge 0 lies 1.27 eV higher.", "Counting from the valence-band top, the study from r²SCAN's energies, in the same gap, has (+1/−1) at 3.05 eV.", "At a charge of −1, it has 3 Li at 1.94 to 1.98 Å and 6 H at 2.15 to 2.28 Å, and 3 Li atoms have moved 0.7 to 0.9 Å towards it. At a charge of +1, it has 1 H at 0.78 Å."]}, "run_times": {"this_property": ["Our DFT code, r²SCAN single point (22 atoms, 75 k-points): 7 s on 4 vCPUs (Intel Xeon).", "Our DFT code, HSE06 single point with band energies (22 atoms, 32 k-points, bands at 1 k-point): 15 s on 16 vCPUs (Intel Xeon).", "Our DFT code, r²SCAN single point with band energies (22 atoms, 108 k-points, bands at 4 k-points): 9 s on 4 vCPUs (Intel Xeon).", "Our DFT code, r²SCAN DFPT Γ-point phonons, permittivity and Born charges with their ground state (22 atoms, 75 k-points, further k-points of its own for the field's response): 27 s on 16 vCPUs (AMD EPYC).", "pydefect, finite-size charge corrections, 15 runs: 2 to 4 s each on 4 vCPUs (AMD EPYC), summing to 46 s.", "Its runs, timed or not, include those on the perfect crystal, and the semilocal search for the defect's structures."]}}